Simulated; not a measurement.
{"formula": "Y2AgIn", "space_group": "P4/mmm", "property": "electric field gradients and quadrupole couplings", "method": {"name": "r²SCAN", "program": "dft", "known_error": "In our tests on 74 crystals, 83 quadrupole couplings of various elements lay typically 10% from the measured ones, and within 25% four times in five, though small ones can be far off."}, "notes": ["The gradients are for atoms at rest. Vzz is the tensor's principal value of largest size. A coupling is the size of eQVzz/h, for the isotope's tabulated quadrupole moment Q (Stone, IAEA, INDC(NDS)-0833, 2021).", "Spin–orbit coupling is left out, which can move the gradients at and beside In. In our tests it moved some heavy elements' by next to nothing, and Bi's in Bi₂Se₃ by over half."], "caution": "Some of these results are doubtful; see the notes after them.", "values": {"sites": {"Y": {"Vzz_1e21_V_per_m2": -0.47, "asymmetry": 0.0}, "Ag": {"Vzz_1e21_V_per_m2": 3.46, "asymmetry": 0.0}, "In": {"Vzz_1e21_V_per_m2": -8.67, "asymmetry": 0.0, "Vzz_axis": "along c", "isotope": "115In", "quadrupole_coupling_size_MHz": 162, "highest_NQR_line_MHz": 27.0}}}, "structure": {"cell": {"a": 3.646, "c": 7.601}, "sites": [["Y", "2g", 0, 0, 0.2367], ["Ag", "1c", 0.5, 0.5, 0], ["In", "1d", 0.5, 0.5, 0.5]], "relaxed_in": "r²SCAN", "starting_structure": "a calculated one from the Open Quantum Materials Database"}, "ground_state": {"method": "r²SCAN", "program": "dft", "energy_above_hull_meV_per_atom": 12, "magnetic_order": "none"}, "notes_on_the_results": {"notes": ["By Löwdin's projections, In's p orbital along the axis of Vzz holds 0.99 electrons, and the two across it 0.79 each on average. These counts move charge from anions to cations, so they compare only between sites with like neighbours, and to about 0.03 electron. In our tests such counts followed large changes of a gradient, but not always those of about 10%.", "At Y and Ag, a coarser mesh of k-points may change the gradient by up to a quarter, or by 0.04 × 10²¹ V/m² where it is small.", "The remaining notes are on the crystal's structure and ground state.", "The crystal lies 12 meV per atom above another structure of this formula, one built by analogy with a form of Dy₂AgIn, in space group Fm-3m."]}, "run_times": {"this_property": ["r²SCAN single point with electric field gradients (4 atoms, 9,680 k-points): 14 s on 16 vCPUs (AMD EPYC).", "r²SCAN single point with electric field gradients (4 atoms, 3,872 k-points): 21 s on 4 vCPUs (AMD EPYC).", "r²SCAN single point (4 atoms, 1,944 k-points): 22 s on 4 vCPUs (AMD EPYC).", "Together these used 6.6 vCPU-minutes."]}}